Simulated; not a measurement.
{"formula": "Ti2BC", "space_group": "Cmcm", "property": "optical response and colour of a metal", "method": {"name": "r²SCAN", "program": "dft", "known_error": "In our tests on 21 metals, its reflectance near 633 nm missed the measured one by 4 percentage points in the median, but by 19 to 28 in copper, TiN and AuAl₂, and in an earlier test by 38 in VN."}, "notes": ["The spectrum is that of independent particles, without local fields or spin–orbit coupling. The free electrons' damping isn't calculated, but taken as 0.1 eV. The transitions between bands are smeared by 0.1 eV, and their lifetimes, which would smooth peaks and dips, are left out.", "A reflectance is a flat surface's at normal incidence, and the colour is that of its mirror reflection in daylight. They and ε are means over polarisations. The film is free-standing and has that mean ε, and the sunlight is AM1.5G. The sphere is far smaller than the wavelength, and a value for a range is a mean over photon energy.", "The lowest plasmon is taken as the first energy at which ε₁ rises through zero with an ε₂ under 2, or under 5 if that zero is sharp. The strongest peak of energy loss can lie far higher. Over 8 eV ε₁ often grazes zero, so the plasmon can be many eV wide, and another zero could have counted. Its energy hasn't been tested against measurement."], "values": {"unscreened_plasma_energy_of_free_electrons_eV": 3.77, "least_unscreened_plasma_energy_over_polarisations_eV": 3.08, "polarisation_of_plasmon_and_onset": "along c", "lowest_plasmon_eV": 11.95, "interband_onset_eV": null, "reflectance_percent": {"450 nm": 46, "550 nm": 49, "633 nm": 50, "650 nm": 50}, "permittivity_at_633_nm": {"ε1": 6.7, "ε2": 22}, "interband_ε2": {"0.5 eV": 25, "0.75 eV": 17, "1 eV": 16, "1.25 eV": 17, "1.5 eV": 18, "2 eV": 20, "3 eV": 15, "5 eV": 9.5}, "colour_CIELAB": {"L*": 75, "a*": -1, "b*": 2, "C*": 2}, "sunlight_absorbed_by_an_opaque_piece_percent": 50, "daylight_through_a_10_nm_film_percent": 23, "width_of_hyperbolic_range_eV": 0.0, "absorption_of_a_small_sphere_in_water_um2_per_um3": {"400 to 700 nm": 12, "700 to 1350 nm": 5.4}, "mean_interband_ε2_from_800_to_2500_nm": 18}, "structure": {"cell": {"a": 3.166, "b": 17.497, "c": 3.04}, "sites": [["Ti", "4c", 0, 0.0701, 0.25], ["Ti", "4c", 0, 0.3084, 0.25], ["B", "4c", 0, 0.4726, 0.25], ["C", "4c", 0, 0.1885, 0.25]], "relaxed_in": "r²SCAN", "starting_structure": "a calculated one from the Alexandria database"}, "ground_state": {"method": "r²SCAN", "program": "dft", "energy_above_hull_meV_per_atom": 34, "magnetic_order": "none"}, "notes_on_the_results": {"notes": ["The free electrons' plasma energy is 3.77 eV (3.4 along a, 3.1 along b and 4.6 along c). The plasmon is given for light polarised along c, where the crystal conducts best. That polarisation's ε₁ first rises through zero at 1.02 eV, but with an ε₂ of 16 that is too damped to count as a plasmon. The lowest zero that is sharp, or has little loss, is the plasmon at 11.95 eV.", "Up to 8 eV, the mean ε₂ of the transitions between bands has a local peak of 22 at 1.9 eV. For light polarised along c, the ε₂ of the transitions between bands is already over 1 at 0.3 eV, the lowest energy that is looked at, so no onset is given. A clear window, in which it stays under 1 just above the plasmon, is looked for only where the plasmon lies under 5 eV.", "At 633 nm, by axis, ε is 3.8 + 17i along a, 7.8 + 32i along b and 8.5 + 17i along c. Depending on the polarisation, it reflects 47% along a, 58% along b and 46% along c, a contrast of 12 points.", "The absorption of a small sphere of it in water has no strong, clear peak between 0.5 and 5 eV, but rises to 49 μm² per μm³ by 5 eV. The sphere's plasmon needs ε₁ near −3.5 and a small ε₂.", "From 3.33 eV to 4.04 eV, ε₁ is negative for one polarisation and positive for another, and that is the widest of several such stretches. But to count as hyperbolic it has to be larger in size than ε₂ in both, and no such range is 0.05 eV wide. Within that stretch it comes nearest at 3.76 eV, where ε is 2.0 + 11i along a, 0.05 + 11i along b and −1.7 + 13i along c."]}, "run_times": {"this_property": ["r²SCAN single point with independent-particle optics (8 atoms, 704 k-points, 176-point k-mesh for the optics, 81 bands, k·p interpolation between the k-points): 71 s on 4 vCPUs (AMD EPYC)."]}}